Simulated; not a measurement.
{"formula": "Ca8Zn3CoSi8O28", "space_group": "P-4", "property": "electric field gradients and quadrupole couplings", "method": {"name": "r²SCAN+U (U = 2.3 eV on Co)", "program": "dft", "known_error": "In our tests on 74 crystals, none a known magnet or with a U, 83 quadrupole couplings lay typically 10% from the measured ones, but small ones can be far off, and in four salts with nearly degenerate d orbitals Fe's Mössbauer splittings were mostly 1.6 to 3 times too large."}, "notes": ["The gradients are for atoms at rest. Vzz is the tensor's principal value of largest size. A coupling is the size of eQVzz/h, for the isotope's tabulated quadrupole moment Q (Stone, IAEA, INDC(NDS)-0833, 2021). A site's number counts its element's sites in the structure's order.", "The gradients are those of the magnetic state, whose order, uneven filling of the orbitals or slight distortion can give a site a gradient or an asymmetry that the structure's symmetry forbids. Where it makes a site's atoms differ, the largest is given. An NQR line leaves out the hyperfine field of that order, which would split it.", "The remaining notes are on the crystal's structure and ground state.", "In our tests on oxides, the gap in r²SCAN with a U missed measured ones by 0.5 eV on average, and was about as often too wide as too narrow.", "r²SCAN+U can choose the wrong magnetic order, or give one to a crystal that really has none."], "caution": "Some of these results are doubtful; see the notes after them.", "values": {"sites": {"Ca1": {"Vzz_1e21_V_per_m2": -2.89, "asymmetry": 0.42, "isotope": "43Ca", "quadrupole_coupling_size_MHz": 2.85, "highest_NQR_line_MHz": 0.6}, "Ca2": {"Vzz_1e21_V_per_m2": -2.78, "asymmetry": 0.48, "isotope": "43Ca", "quadrupole_coupling_size_MHz": 2.74, "highest_NQR_line_MHz": 0.573}, "Zn1": {"Vzz_1e21_V_per_m2": 1.38, "asymmetry": 0.0, "isotope": "67Zn", "quadrupole_coupling_size_MHz": 4.08, "highest_NQR_line_MHz": 1.22}, "Zn2": {"Vzz_1e21_V_per_m2": 1.22, "asymmetry": 0.07, "isotope": "67Zn", "quadrupole_coupling_size_MHz": 3.6, "highest_NQR_line_MHz": 1.08}, "Co": {"Vzz_1e21_V_per_m2": 1.18, "asymmetry": 0.0, "Vzz_axis": "along c", "isotope": "59Co", "quadrupole_coupling_size_MHz": 11.9, "highest_NQR_line_MHz": 2.56}, "Si1": {"Vzz_1e21_V_per_m2": 3.74, "asymmetry": 0.89}, "Si2": {"Vzz_1e21_V_per_m2": 3.74, "asymmetry": 0.88}, "O1": {"Vzz_1e21_V_per_m2": 3.56, "asymmetry": 0.67, "isotope": "17O", "quadrupole_coupling_size_MHz": 2.2, "highest_NQR_line_MHz": 0.615}, "O2": {"Vzz_1e21_V_per_m2": 3.57, "asymmetry": 0.68, "isotope": "17O", "quadrupole_coupling_size_MHz": 2.21, "highest_NQR_line_MHz": 0.616}, "O3": {"Vzz_1e21_V_per_m2": 3.57, "asymmetry": 0.22, "isotope": "17O", "quadrupole_coupling_size_MHz": 2.21, "highest_NQR_line_MHz": 0.657}, "O4": {"Vzz_1e21_V_per_m2": 3.49, "asymmetry": 0.69, "isotope": "17O", "quadrupole_coupling_size_MHz": 2.16, "highest_NQR_line_MHz": 0.602}, "O5": {"Vzz_1e21_V_per_m2": 5.96, "asymmetry": 0.32, "isotope": "17O", "quadrupole_coupling_size_MHz": 3.69, "highest_NQR_line_MHz": 1.09}, "O6": {"Vzz_1e21_V_per_m2": 3.5, "asymmetry": 0.19, "isotope": "17O", "quadrupole_coupling_size_MHz": 2.17, "highest_NQR_line_MHz": 0.646}, "O7": {"Vzz_1e21_V_per_m2": 3.37, "asymmetry": 0.57, "isotope": "17O", "quadrupole_coupling_size_MHz": 2.09, "highest_NQR_line_MHz": 0.592}}}, "structure": {"cell": {"a": 11.052, "c": 4.994}, "sites": [["Ca", "4h", 0.0815, 0.2501, 0.4963], ["Ca", "4h", 0.2497, 0.5818, 0.5017], ["Zn", "1a", 0, 0, 0], ["Zn", "2g", 0, 0.5, -0.0006], ["Co", "1c", 0.5, 0.5, 0], ["Si", "4h", 0.1089, 0.7501, 0.0656], ["Si", "4h", 0.2494, 0.3908, 0.9316], ["O", "4h", 0.0519, 0.6336, 0.2196], ["O", "4h", 0.0506, 0.8659, 0.2197], ["O", "4h", 0.1085, 0.75, 0.7457], ["O", "4h", 0.1331, 0.4483, 0.7777], ["O", "4h", 0.2489, 0.2496, 0.8163], ["O", "4h", 0.2501, 0.3924, 0.2514], ["O", "4h", 0.3655, 0.4476, 0.7761]], "relaxed_in": "r²SCAN+U (U = 2.3 eV on Co)", "starting_structure": "a calculated one from the Materials Project"}, "ground_state": {"method": "r²SCAN+U", "program": "dft", "energy_above_hull_meV_per_atom": 9, "magnetic_order": "ferromagnetic", "kind_of_order_is_decided_in_this_method": false}, "notes_on_the_results": {"notes": ["By Löwdin's projections, Co's d orbitals hold 7.25 electrons, and dxy + dx²−y² − (dxz + dyz)/2 − dz² is +0.01, with z along the axis of Vzz. These counts move charge from anions to cations, so they compare only between sites with like neighbours, and to about 0.03 electron. A positive imbalance makes Vzz more positive, but uneven p orbitals, which aren't counted, often outweigh it.", "Where the asymmetry is near 1, Vzz's sign and axis say little.", "The remaining notes are on the crystal's structure and ground state.", "The magnetic order is undecided, since the lowest states are too close to rank with confidence.", "The electrons with a U may settle in several states, and this is the lowest that a search found in this cell."]}, "run_times": {"this_property": ["r²SCAN+U single point with electric field gradients (48 atoms, 64 k-points, spin-polarised): 52 s on 16 vCPUs (AMD EPYC).", "r²SCAN+U single point (48 atoms, 64 k-points, spin-polarised): 2.7 min on 16 vCPUs (Intel Xeon).", "Together these used 57 vCPU-minutes."]}}